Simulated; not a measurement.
{"title": "the first reaction of Br• near the Ge–Ge back bond of (*Ge)₂(*GeBr)GeBr, on Ge(100)-(2×1), with one Br on each dimer atom", "sort": "an etchant's first reaction at a bond", "process": "chemical etching, by neutral molecules or atoms in a vacuum, with no ions, light or solvent", "equation": "the surface + Br(g) → Br (on its neighbour Ge42), with none of the surface's bonds parted", "notation": "A star marks an atom that is bound to the rest of the solid, a dot a dangling bond, and (g) one molecule or atom in the gas.", "surface": "Ge(100)-(2×1), with one Br on each dimer atom. It was made from the H-ended face, with Br in place of each H.", "molecules": ["Br, bromine atom"], "method": {"slab": "The slab was cut from the bulk crystal, with 7 atomic layers and an H-capped back. The lowest 2 layers and their H are held. For this record DFT relaxed all but the 32 held atoms of the slab's 80 (Ge₅₆H₁₆Br₈), in a periodic cell of 11.31 by 11.31 Å at 90° (1.28 nm²) that is 27.5 Å high.", "dft": "Plane-wave PAW DFT, with a cutoff of 510 eV (around which the plane waves fade out), a 2×2 mesh of k-points shifted from Γ by 0.5 and 0.5 of a step, Gaussian smearing of 0.01 eV and a dipole correction. Each gas is one molecule in a box, at the same cutoff. Structures were converged on r²SCAN+rVV10's own forces, to 0.03 eV/Å unless a doubt says otherwise, by our optimiser, in which a learned potential only chooses the next point. Each energy is then a single point with a search for lower electronic states, magnetic ones included. The values in HSE06-D3(BJ), rev-vdW-DF2 and RPBE are such single points on r²SCAN+rVV10's structures, and not those methods' own minima or saddles. RPBE has no dispersion term, so can put a state that dispersion binds, as it does a large adsorbed molecule, far too high.", "search": "Paths were searched with the potential PET-MAD (PET-MAD-S 1.6, learned from r²SCAN without spin), with D3(BJ) added. From 3 choices of reacting atoms it relaxed 98 poses with the bonds half made, tried to climb from 8 of them to saddles, and drove the bonds from 10 other starts, and found 10 paths, repeats included. The choices were of these sorts: at the reacting atom; at its neighbour. 4 of the lowest paths were then tried in DFT. The record gives one that runs downhill from the gas if there is one, and otherwise the lowest, preferring those without side reactions. Each saddle has a negative curvature in DFT, and was followed down on both sides. A lower path, or another reaction altogether, may exist. Any barrier between the gas and the path's start wasn't searched for in DFT. Beside those counts, a second search from 24 new starts, with another learned potential, offered DFT two further paths. The path that is given came from it. Paths that begin after some other reaction were refused.", "clusters": "A value “on a cluster” is the slab's in HSE06-D3(BJ), plus the named method's less HSE06-D3(BJ)'s on H20BrGe9, which is cut from each structure around the reacting atoms, with H on its 20 cut bonds. A gas is its own cluster. Those runs are the DFT code's, all-electron and scalar-relativistic, with the functionals in x2c-TZVPPall with added diffuse functions, and with no counterpoise correction. Whatever the cluster leaves out, such as most of a molecule's binding by dispersion, stays the hybrid's.", "zero_point_terms": "They are harmonic, from the vibrations of 7 atoms at and around the reacting bonds, with all the others held.", "warnings": "The optimiser's points go through the program's interface for dynamics, which can warn of a trajectory's energy whenever the search jumps to an unrelated structure. A real change of electronic state at a given structure shows against its single point, and is then listed as a doubt."}, "known_errors": ["For five abstractions of H from silanes and germane by H or Br atoms in the gas, whose measured activation energies are 0.03 to 0.22 eV, r²SCAN+rVV10 and HSE06-D3(BJ) gave no barrier, and CCSD(T) on r²SCAN+rVV10's paths was 67% too low, so all missed our mark. The highest step of one atom's removal didn't predict the measured activation energies of eight whole etches of Si and SiO₂, and missed our mark. Three of those, all by halogens or their atoms, had a stage for which no path to a stable product was found, and the other five were off by 0.8 eV on average (about 80%).", "In a random 44 steps with a whole barrier, a harder search from another seed moved that by a mean 0.04 eV (3%), and lowered no highest saddle by over 0.05 eV, but in two it found only a barrier 0.3 or 0.5 eV (5 or 48%) higher. Of eight with a partial or stray path, it lowered one by 1.05 eV (75% of those barriers' mean). Of 11 with no barrier, it gave a saddle in one. ", "Energies are electronic ones, extrapolated to no smearing, with no zero-point, thermal or entropy terms and no spin–orbit coupling. They hold for this slab and coverage, and the slab's size wasn't varied for this case.", "Only this bond was searched, so the etchant may react more easily at another. "], "doubts": ["Semilocal DFT spreads an unpaired electron too widely, which usually lowers a radical's barriers, and can remove them.", "Spin–orbit coupling is left out. It lowers a free halogen atom more than a bound one, so energies from the gas are too low, slightly for Cl and most for I.", "Some of these results are doubtful; see the notes after them."], "reacting_bonds": {"mechanism_searched": "A search for the cleavage of just this bond found no path from the whole etchant and surface. So this one asked only for the radical's binding to either of its atoms, and the equation tells what followed.", "how_the_search_began": "at its neighbour", "bonds_to_form": ["Ge42–Br81"]}, "outcome": "One saddle was found on the path. The etchant first binds elsewhere (Ge43–Br81), so the path starts from there.", "values": [{"quantity": "barrier, from where the etchant first binds", "definition": "The energy of the saddle less that of the path's start.", "eV": {"r²SCAN+rVV10": 0.03, "HSE06-D3(BJ)": 0.05, "rev-vdW-DF2": -0.01, "RPBE": -0.02, "ωB97M-V on a cluster": null}, "agreement": "The slab's 3 methods with dispersion lie on both sides of zero, and span 0.06 eV.", "zero_point_term_to_add_eV": {"r²SCAN+rVV10": -0.01}}, {"quantity": "saddle's energy from the gas", "definition": "The energy of the saddle less that of the reactants apart. It's negative where the saddle lies below the gas's level.", "eV": {"r²SCAN+rVV10": -0.99, "HSE06-D3(BJ)": -0.81, "rev-vdW-DF2": -1.18, "RPBE": -0.33, "ωB97M-V on a cluster": null}, "agreement": "The slab's 3 methods with dispersion agree on the sign, and span 0.37 eV, or 37% of r²SCAN+rVV10's value. RPBE, without dispersion, has the same sign as r²SCAN+rVV10.", "zero_point_term_to_add_eV": {"r²SCAN+rVV10": 0.0}}, {"quantity": "reverse barrier, for a part of the step", "definition": "The energy of the saddle less that of the path's end.", "eV": {"r²SCAN+rVV10": 0.03, "HSE06-D3(BJ)": 0.05, "rev-vdW-DF2": -0.01, "RPBE": -0.02, "ωB97M-V on a cluster": null}, "agreement": "The slab's 3 methods with dispersion lie on both sides of zero, and span 0.06 eV.", "zero_point_term_to_add_eV": {"r²SCAN+rVV10": -0.01}}, {"quantity": "largest rise", "definition": "Each method's own largest rise from one state to a later one, between the reactants and the products, among the states that it calculated. In r²SCAN+rVV10 it's from the path's start to the saddle.", "eV": {"r²SCAN+rVV10": 0.03, "HSE06-D3(BJ)": 0.05, "rev-vdW-DF2": 0.01, "RPBE": 0.02, "ωB97M-V on a cluster": null}, "agreement": "The slab's 3 methods with dispersion span 0.04 eV.", "zero_point_term_to_add_eV": {"r²SCAN+rVV10": -0.01}}, {"quantity": "adsorption energy", "definition": "The energy of the adsorbed complex less that of the reactants apart. It's negative where the gas binds, before it reacts. Only places near the reacting sites were searched.", "eV": {"r²SCAN+rVV10": -0.4, "HSE06-D3(BJ)": -0.33, "rev-vdW-DF2": -0.5, "RPBE": -0.16, "ωB97M-V on a cluster": -0.32}, "agreement": "The slab's 3 methods with dispersion agree on the sign, and span 0.17 eV, or 42% of r²SCAN+rVV10's value. RPBE, without dispersion, has the same sign as r²SCAN+rVV10.", "zero_point_term_to_add_eV": {"r²SCAN+rVV10": 0.01}}, {"quantity": "reaction energy", "definition": "The energy of the path's end less that of the reactants apart. It's negative where the step releases energy. The product is the minimum in which this path ends, and may not be the lowest.", "eV": {"r²SCAN+rVV10": -1.02, "HSE06-D3(BJ)": -0.86, "rev-vdW-DF2": -1.17, "RPBE": -0.31, "ωB97M-V on a cluster": null}, "agreement": "The slab's 3 methods with dispersion agree on the sign, and span 0.31 eV, or 30% of r²SCAN+rVV10's value. RPBE, without dispersion, has the same sign as r²SCAN+rVV10.", "zero_point_term_to_add_eV": {"r²SCAN+rVV10": 0.01}}], "notes": ["ωB97M-V on a cluster gave no energy for the path's start, the saddle and the path's end. A closed shell or a doublet on the cluster can't stand for the slab's spin."], "states": {"about": "All of these are r²SCAN+rVV10's, unless a key names another method. An atom's number is its place in the cell, and a bonded neighbour is any atom within about 1.3 times the sum of the covalent radii, which at a saddle can be a mere contact. Energies count from the surface before the step, with any arriving gas far away. An imaginary wavenumber is from DFT's curvature along a direction that the optimiser's model gave, so its size is a lower limit. Bader's charges are left out where their basins were doubtful, and on a slab with covalent bonds between like atoms, where their signs can mislead. Löwdin's are on another scale, and are too positive by the electrons that their orbitals miss, as their mean shows. Atoms' moments are Hirshfeld's. A slab's gap and edges are those of the whole thin slab at its k-points, surface states and underside included, so they aren't the material's own. Those points omit Γ, so they can overstate even the slab's gap, and serve only to compare states. The dipole is the whole cell's, and is positive where its positive end is on top.", "in_order": [{"state": "the surface before the step", "is": "a minimum", "bonded_neighbours_Å": {"Ge42": "Ge49 2.45, Ge50 2.45, Ge37 2.46, Ge34 2.47"}, "loewdin_charges_e": {"Ge42": 0.0, "mean of all atoms": 0.03}, "gap_eV": {"r²SCAN+rVV10": 1.27, "HSE06-D3(BJ)": 1.69}, "band_edges_from_the_vacuum_eV": {"r²SCAN+rVV10": {"highest_filled": -6.05, "lowest_empty": -4.78}, "HSE06-D3(BJ)": {"highest_filled": -6.3, "lowest_empty": -4.6}}, "dipole_e_Å": -0.9}, {"state": "the arriving gas", "is": "an atom of Br", "bonded_neighbours_Å": {"Br81": "none"}, "loewdin_charges_e": {"Br81": 0.01, "mean of all atoms": 0.01}, "moments_muB": {"molecule": 1.0, "Br81": 1.0}}, {"state": "the adsorbed complex", "is": "a minimum off the path, the lowest that was found with the gas whole, which may lie at another site", "energy_eV": -0.4, "lengths_Å": {"Br81–Br77": 2.88, "Br81–Br78": 3.64}, "bonded_neighbours_Å": {"Br77": "Ge53 2.35", "Br78": "Ge54 2.29", "Br81": "none"}, "loewdin_charges_e": {"Br77": -0.02, "Br78": -0.11, "Br81": -0.18, "mean of all atoms": 0.03}, "moments_muB": {"cell": 1.0, "Br81": 0.7, "Br77": 0.16}, "gap_eV": {"r²SCAN+rVV10": 0.31, "HSE06-D3(BJ)": 0.81}, "dipole_e_Å": -1.16}, {"state": "the path's start", "is": "a minimum", "energy_eV": -1.02, "lengths_Å": {"Ge42–Br81": 3.02}, "bonded_neighbours_Å": {"Ge42": "Ge50 2.46, Ge49 2.46, Ge34 2.50, Ge37 2.51", "Br81": "Ge43 2.47"}, "loewdin_charges_e": {"Ge42": 0.04, "Br81": -0.17, "mean of all atoms": 0.03}, "gap_eV": {"r²SCAN+rVV10": 0.0, "HSE06-D3(BJ)": 0.0}, "dipole_e_Å": -0.99, "other_bonds_since_the_reactants": "Ge43–Br81 formed"}, {"state": "the saddle", "is": "a saddle", "energy_eV": -0.99, "lengths_Å": {"Ge42–Br81": 2.68}, "imaginary_wavenumber_per_cm": 56, "bonded_neighbours_Å": {"Ge42": "Ge49 2.46, Ge50 2.46, Ge34 2.53, Ge37 2.63, Br81 2.68", "Br81": "Ge43 2.68, Ge42 2.68"}, "loewdin_charges_e": {"Ge42": 0.08, "Br81": -0.16, "mean of all atoms": 0.03}, "gap_eV": {"r²SCAN+rVV10": 0.0, "HSE06-D3(BJ)": 0.0}, "dipole_e_Å": -1.0, "other_bonds_since_the_reactants": "Ge43–Br81 formed"}, {"state": "the path's end", "is": "a minimum", "energy_eV": -1.02, "lengths_Å": {"Ge42–Br81": 2.47}, "bonded_neighbours_Å": {"Ge42": "Br81 2.47, Ge50 2.47, Ge49 2.47, Ge34 2.54, Ge37 2.80", "Br81": "Ge42 2.47"}, "loewdin_charges_e": {"Ge42": 0.11, "Br81": -0.17, "mean of all atoms": 0.03}, "gap_eV": {"r²SCAN+rVV10": 0.0, "HSE06-D3(BJ)": 0.0}, "dipole_e_Å": -0.99}]}, "structures": {"about": "Positions in Å of the reacting groups and the atoms that hold them, with the vacuum along +z. The minima and saddles are r²SCAN+rVV10's. The slab is periodic in its plane, so two bonded atoms may be printed a cell apart.", "the path's start": "Ge34 5.64 8.50 12.71; Ge37 8.46 5.69 12.47; Ge42 7.11 7.03 14.11; Ge43 4.32 9.82 14.43; Ge49 6.20 5.08 15.30; Ge50 9.06 7.94 15.30; Br81 5.56 8.58 16.17", "the saddle": "Ge34 5.66 8.49 12.69; Ge37 8.44 5.71 12.51; Ge42 7.05 7.09 14.27; Ge43 4.26 9.88 14.27; Ge49 6.21 5.04 15.34; Ge50 9.11 7.93 15.34; Br81 5.66 8.49 16.09", "the path's end": "Ge34 5.67 8.47 12.71; Ge37 8.44 5.70 12.52; Ge42 6.99 7.15 14.43; Ge43 4.20 9.94 14.11; Ge49 6.22 4.99 15.36; Ge50 9.15 7.92 15.36; Br81 5.75 8.39 16.17"}, "notes_on_the_results": {"doubts": ["In the path's start, the saddle and the path's end the total moment doesn't fit the number of electrons, since levels are partly filled over the k-points. That is no true spin state of one reacting site."]}, "run_times": ["r²SCAN+rVV10 relaxation, with the learned potential PET-MAD choosing the steps, 9 runs (80 to 81 atoms): 38 to 15,406 s each on 16 vCPUs (AMD EPYC, Intel Xeon, Intel Xeon 6975P-C).", "r²SCAN+rVV10 single point, with a search for lower electronic states, 12 runs (80 to 81 atoms): 90 to 924 s each on 16 vCPUs (AMD EPYC, AMD EPYC 9755, Intel Xeon, Intel Xeon 6975P-C, Intel Xeon Platinum 8259CL).", "search for the step's paths with the learned potential PET-MAD and D3(BJ), 2 runs (81 atoms): 992 to 1,311 s each on 16 vCPUs (AMD EPYC, Intel Xeon).", "starts for a second search with the learned potential PET-MAD and D3(BJ), 2 runs (81 atoms): 83 to 202 s each on 8 vCPUs (AMD EPYC).", "searches for saddles and their ends with a learned potential, and not DFT, 2 runs (81 atoms): 87 to 91 s each on one shared H100.", "single points on a second search's paths with the learned potential PET-MAD and D3(BJ), 2 runs (81 atoms): 32 to 55 s each on 4 vCPUs (AMD EPYC, Intel Xeon).", "r²SCAN+rVV10 relaxation of a molecule in the DFT code, with the learned potential PET-MAD choosing the steps (1 atoms): 67 s on 8 vCPUs (AMD EPYC).", "r²SCAN+rVV10 single point of a molecule in the DFT code, with a search for lower electronic states (1 atoms): 63 s on 8 vCPUs (AMD EPYC).", "r²SCAN+rVV10 search for saddles and their ends in the DFT code, with the learned potential PET-MAD choosing the steps, 3 runs (81 atoms): 9,701 to 35,301 s each on 16 vCPUs (Intel Xeon, Intel Xeon 6975P-C).", "search for the lowest product with the learned potential PET-MAD and D3(BJ) (81 atoms): 143 s on 16 vCPUs (AMD EPYC).", "rev-vdW-DF2 single point of a molecule in the DFT code, with a search for lower electronic states (1 atoms): 55 s on 8 vCPUs (AMD EPYC).", "RPBE single point of a molecule in the DFT code, with a search for lower electronic states (1 atoms): 26 s on 8 vCPUs (AMD EPYC).", "HSE06-D3(BJ) single point of a molecule in the DFT code, with a search for lower electronic states (1 atoms): 24 s on 8 vCPUs (AMD EPYC).", "rev-vdW-DF2 single point, with a search for lower electronic states, 4 runs (80 to 81 atoms): 114 to 280 s each on 16 vCPUs (AMD EPYC, Intel Xeon).", "RPBE single point, with a search for lower electronic states, 4 runs (80 to 81 atoms): 71 to 392 s each on 16 vCPUs (AMD EPYC, Intel Xeon).", "HSE06-D3(BJ) single point, with a search for lower electronic states (80 atoms): 21 s on one H200.", "HSE06-D3(BJ) single point, with a search for lower electronic states, 3 runs (81 atoms): 27 to 33 s each on one H100.", "r²SCAN+rVV10 force constants by finite differences in the DFT code, 8 runs (80 to 81 atoms): 960 to 4,085 s each on 16 vCPUs (AMD EPYC 9755, Intel Xeon 6975P-C, Intel Xeon Platinum 8375C).", "r²SCAN+rVV10 force constants by finite differences in the DFT code (1 atoms): 67 s on 8 vCPUs (AMD EPYC).", "rev-vdW-DF2 single points on 3 structures in the DFT code, with a search for lower electronic states (81 atoms): 574 s on 16 vCPUs (AMD EPYC 9755).", "RPBE single points on 3 structures in the DFT code, with a search for lower electronic states (81 atoms): 313 s on 16 vCPUs (AMD EPYC).", "HSE06-D3(BJ) single points on 3 structures in the DFT code, with a search for lower electronic states (81 atoms): 64 s on one H100.", "single points of a molecule or a capped cluster in HSE06-D3(BJ), ωB97M-V, r²SCAN+rVV10, in a triple-zeta basis, in the DFT code, 2 runs (1 to 29 atoms): 3 to 60 s each on 8 vCPUs (AMD EPYC, AMD EPYC 9755).", "single points of a molecule or a capped cluster in HSE06-D3(BJ), ωB97M-V, r²SCAN+rVV10, in a triple-zeta basis, in the DFT code (30 atoms): 526 s on 16 vCPUs (AMD EPYC).", "search for open lines to the bond with the learned potential PET-MAD and D3(BJ) (81 atoms): 566 s on 16 vCPUs (AMD EPYC).", "r²SCAN+rVV10 search for a direct attack in the DFT code, with the learned potential PET-MAD choosing the steps, 8 runs (81 atoms): 1,543 to 15,418 s each on 16 vCPUs (AMD EPYC, AMD EPYC 9755, Intel Xeon, Intel Xeon 6975P-C, Intel Xeon Platinum 8488C).", "search for an intact product with the learned potential PET-MAD and D3(BJ) (81 atoms): 332 s on 16 vCPUs (AMD EPYC)."]}